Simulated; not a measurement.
{"formula": "C6H4O4N2·2H2O", "space_group": "P-1", "property": "orbital make-up of the electronic states", "method": {"name": "r²SCAN+rVV10, with Löwdin's projections of the states", "program": "our DFT code", "known_error": "In our tests on 61 crystals, our DFT code and VASP agreed within 0.05 eV on a centre and 1 point on a share nine times in ten, but another choice of orbitals often changes a share by 10 to 60% of itself, and typically moves a centre by 0.1 eV, or by 0.3 for an early metal's d and 0.7 for a metal's p."}, "notes": ["Our DFT code projects the states on free atoms' orbitals, made orthogonal by Löwdin's method, and our own script averages over energy, so counts and shares are approximate.", "A shell's centre is the mean energy of the middle 80% of its filled states, over all its element's atoms, and its marks are the means around their 10% and 90% points. Its count includes its share of the bonds, so a formally empty shell has one too.", "What a shell has below the lowest energy that is counted, as in the 2s bands of N, O and F, is left out, so its count can be short.", "Energies are from the valence-band top, and states are counted down to −12 eV. A shell may have gaps between its marks, so its centre is a mean and needn't be a level. Weight in a distant band can pull a mark far out, and the centre too.", "The shares of the highest filled and the lowest empty state are means over any states that are degenerate with them. Those within 0.3 eV can differ, since a flatter band nearby can outweigh that state.", "The rest of the states lies in shells that aren't named, such as most elements' outer s, or in no orbital, as between the atoms.", "The remaining notes are on the crystal's structure and ground state.", "A measured crystal that otherwise matches it is reported with a distortion to a lower symmetry, which the calculated one lacks.", "In a crystal of molecules, the gap in r²SCAN+rVV10 was typically 35 to 45% narrower than by G₀W₀ in our tests."], "structure": {"cell": {"a": 6.524, "b": 5.063, "c": 6.767, "alpha": 100.7, "beta": 118.34, "gamma": 98.13}, "sites": [["C", "2i", 0.1072, 0.9846, 0.2191], ["C", "2i", 0.1966, 0.2057, 0.1611], ["C", "2i", 0.2308, 0.9726, 0.4669], ["H", "2i", 0.2229, 0.5166, 0.8902], ["H", "2i", 0.2323, 0.7352, 0.6634], ["H", "2i", 0.3563, 0.3716, 0.2919], ["H", "2i", 0.4461, 0.7737, 0.0572], ["O", "2i", 0.1476, 0.7381, 0.4903], ["O", "2i", 0.311, 0.696, 0.8962], ["O", "2i", 0.3934, 0.1699, 0.6267], ["N", "2i", 0.0887, 0.2196, 0.9419]], "relaxed_in": "r²SCAN+rVV10", "starting_structure": "a measured one from the Crystallography Open Database"}, "values": {"filled_shells": {"C 2p": {"electrons_per_atom": 2.3, "centre_eV": -5.35, "lower_mark_eV": -9.6, "upper_mark_eV": -1.0}, "H 1s": {"electrons_per_atom": 0.5, "centre_eV": -6.53, "lower_mark_eV": -10.0, "upper_mark_eV": -3.4}, "O 2p": {"electrons_per_atom": 4.8, "centre_eV": -3.44, "lower_mark_eV": -7.6, "upper_mark_eV": -0.8}, "N 2p": {"electrons_per_atom": 3.4, "centre_eV": -3.72, "lower_mark_eV": -8.7, "upper_mark_eV": -0.6}}, "shares_within_0.3_eV_of_the_valence_band_top_percent": {"N 2p": 37, "O 2p": 29, "C 2p": 19, "H 1s": 4, "the rest": 12}, "shares_within_0.3_eV_of_the_conduction_band_bottom_percent": {"C 2p": 49, "N 2p": 30, "O 2p": 18, "the rest": 3}, "shares_of_the_highest_filled_state_percent": {"N 2p": 36, "O 2p": 31, "C 2p": 18, "H 1s": 3, "the rest": 12}, "shares_of_the_lowest_empty_state_percent": {"C 2p": 49, "N 2p": 31, "O 2p": 17, "the rest": 3}}, "ground_state": {"method": "r²SCAN+rVV10", "program": "our DFT code", "energy_above_hull_meV_per_atom": 164, "magnetic_order": "none"}, "notes_on_the_results": {"notes": ["The remaining notes are on the crystal's structure and ground state.", "Its volume ends 10% smaller than in the measured structure from which it began. The calculation leaves out thermal and zero-point expansion.", "The crystal's relaxation began in space group P-1 with 44 atoms in the primitive cell, and ended within 0.03 Å of a smaller cell in that group."]}, "run_times": {"this_property": ["Our DFT code, r²SCAN+rVV10 single point with density of states (22 atoms, 150 k-points, 1,200-point k-mesh for the density of states): 52 s on 16 vCPUs (Intel Xeon)."]}}